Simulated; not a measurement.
{"property": "binding of a point defect to a dislocation", "host": "GaP", "host_structure": "zinc-blende", "dislocation": "90° Shockley partial", "burgers_vector": "1/6⟨112⟩, 2.23 Å long", "line": "⟨110⟩", "glide_plane": "{111}", "core": "P core", "form": "glide set, with the double-period reconstruction", "defect": "In in place of P", "series": ["Substitutes for P, and its vacancy, at the 90° Shockley partial (P core; double period) in GaP, by defect", "In in place of P at the dislocations of GaP, by dislocation"], "definition": "The defect's energy in the perfect crystal less that at its best place found at the core, each over the same cell without it, so that a positive value means attraction. The defect is defined by the atoms added and removed, and may take any shape. The main value has the Fermi level at the middle of each method's own gap, and on each side the charge that HSE06 makes stable there, among those found. The cores' own bands keep their filling. The guest has left its site and is bonded to P, as when it changes places with a neighbour, both at the core and in the perfect crystal. No start had the guest and that neighbour far apart, which may be lower still.", "cell": "A periodic cell of 576 atoms, 15.4 Å long along the line, has two straight dislocations of opposite sign, joined by a ribbon of intrinsic stacking fault. Each lies 19 Å from the nearest other, and the cell was strained to cancel its mean stress, except along the line. The two cores are chemically unlike, and can carry opposite charges, which shifts each one's electrostatic potential. One dislocation takes the defect.", "method": "Plane-wave PAW DFT in our DFT code, at 0 K, with no vibrations or spin–orbit coupling. Every run has a cutoff of 330 eV (the middle of its fade, and below the program's default for many elements) and Gaussian smearing of 0.01 eV. r²SCAN relaxed the structures, at its own lattice. The values in HSE06 and a dielectric-dependent r²SCAN hybrid (10.7% exact exchange, which is 1/ε∞ in r²SCAN) are single points on those. Each supercell's energy follows our DFT code's search for lower electronic states, magnetic ones included. The reference is a perfect supercell of 576 atoms with the same length along the line. Forces are under 0.02 eV/Å, at the k-point (¼, ¼, ¼). Charged cells have Kumagai and Oba's correction, with r²SCAN's static permittivity (a mean of 11.4), and the two cells are aligned by the potential at the atoms farthest from the cores. A charge counts only where our own test finds its carriers bound to the defect, and not spread through the cell or along a core. A carrier that only a hybrid's own relaxation would trap is missed.", "search": "At the core the learned potential PET-MAD made 64 relaxations, from unlike sites and from random leaps. At each charge of the main search another learned potential relaxed 44 starts. DFT relaxed 33 structures: the lowest of those and some sites picked for their strain or bonding, and at other charges its own lowest and some with a bond opened, and some in which the guest had changed places with a neighbour, on selected bonds only. The perfect crystal was searched likewise, with 19 in DFT, some from such a change of places.", "known_errors": "This kind of calculation missed its small check against measurements. In Si, r²SCAN binds neutral O 44% and neutral B 90% more strongly than measured, and neutral Au 53% more weakly, though measurements average over sites. A weaker check of sites, mostly against images of nitride alloys, passed with 9 of 10: in eight cases in GaN, AlN and diamond (four from one experiment) r²SCAN puts the solute on the observed side of the core, as its size alone would, and in GaN it picks the dislocation that gathers more Al, but not the one that gathers more Mg. Binding energies in other hosts, and the charge levels, are unchecked. In 15 repeats, a cell with 1.8 times the atoms changed r²SCAN's binding by 0.025 eV (3%) on average, and by up to 0.08 eV (20%) for a charged dopant in GaAs. In 5, a longer line changed it by 0.016 eV (1%) on average. In 29 random cases, two searches from different seeds, one twice as wide and neither with exchanges of atoms, gave main values within 0.05 eV in 25. For a vacancy and an interstitial in SiC they differed by 0.6 and 0.7 eV (19 and 66%). In 6 cases the energy at some charge differed by over 0.1 eV, so the other charges and the levels are less sure. On 67 bindings in 14 semiconductors, r²SCAN in VASP differed by 0.024 eV (2%) on average, and at most by 0.18 eV (43%), for Cu in InP. That leaves out five in which VASP ended in another spin state, and those in which it gave no value. In 58 tests of r²SCAN, PBEsol and RPBE on small cells, these settings gave forces within 0.5% of those at 600 eV with the default cores.", "doubts": ["A charged defect's binding here includes the electrostatic potential of a charged line, which depends on the distance to the other core, and in a real crystal on its screening.", "Some of these results are doubtful; see the notes after them."], "charge": {"at_the_core": -2, "in_the_perfect_crystal": -1}, "binding_energy_eV": {"r²SCAN": 2.25, "HSE06": 2.25, "dielectric-dependent r²SCAN hybrid": 2.29}, "agreement": "All find attraction. They span 0.04 eV, or 2% of their mean size.", "by_charge": {"+3": {"r²SCAN at the core": "not calculated", "r²SCAN in the perfect crystal": "4 Ga at 2.65–2.84 Å, 1.0 μB, and metastable, as freeing carriers to a band gains 0.27 eV"}, "+2": {"r²SCAN at the core": "leaves holes in a band", "r²SCAN in the perfect crystal": "4 Ga at 2.54–2.88 Å, 0.0 μB, and metastable, as freeing carriers to a band gains 0.14 eV"}, "+1": {"r²SCAN at the core": "leaves holes in a band", "r²SCAN in the perfect crystal": "4 Ga at 2.64 Å, 3.0 μB"}, "0": {"r²SCAN at the core": "3 P + 1 Ga at 2.50–2.79 Å, 0.0 μB", "r²SCAN in the perfect crystal": "3 P + 1 Ga at 2.47–2.80 Å, 0.0 μB", "binding_eV": {"r²SCAN": 2.08, "HSE06": 2.21}}, "−1": {"r²SCAN at the core": "3 P + 1 Ga at 2.51–2.63 Å, 1.0 μB", "r²SCAN in the perfect crystal": "3 P + 1 Ga at 2.51–2.61 Å, 1.0 μB", "binding_eV": {"r²SCAN": 2.13, "HSE06": 2.22}}, "−2": {"r²SCAN at the core": "1 Ga + 3 P at 2.54–2.61 Å, 0.0 μB", "r²SCAN in the perfect crystal": "1 Ga + 3 P at 2.48–2.54 Å, 0.0 μB", "binding_eV": {"r²SCAN": 2.46, "HSE06": 2.54}}, "−3": {"r²SCAN at the core": "1 Ga + 3 P at 2.54–2.60 Å, 1.0 μB, but not stable while the clean core is neutral, so the core itself may hold these carriers", "r²SCAN in the perfect crystal": "not calculated"}}, "charge_levels": {"about": "Transitions between the charges that count, in eV above the perfect crystal's valence edge, so with no shallow, hydrogen-like ones. HSE06 has only the charges that r²SCAN makes stable, or nearly so, in or near its gap, at the core or in the crystal. The core's are given only within the window in which the clean core stays neutral, as judged by the clean array's bands and by opening a bond to trap two carriers. Here it's narrowed by a deeper trap, which separate runs found by relaxing a guest's charged form without the guest.", "r²SCAN": {"crystal's_gap": 1.85, "in_the_perfect_crystal": {"+1/0": 0.39, "0/−1": 0.57, "−1/−2": 1.13}, "window": [0.45, 0.92], "at_the_core": {"0/−1": 0.52, "−1/−2": 0.8}, "binding_eV_with_the_Fermi_level_at_the_window's_ends": [2.08, 2.25]}, "HSE06": {"crystal's_gap": 2.23, "in_the_perfect_crystal": {"+2/+1": 0.09, "+1/0": 0.65, "0/−1": 0.85, "−1/−2": 1.41}, "window": [0.52, 1.25], "at_the_core": {"0/−1": 0.84, "−1/−2": 1.08}, "binding_eV_with_the_Fermi_level_at_the_window's_ends": [2.08, 2.39]}}, "structures_in_r²SCAN": {"about": "Of the main states. Atoms are given in Å from the guest, with z along the line, and at the core y normal to {111}. The crystal's nearest neighbours are 2.36 Å apart. A Löwdin charge depends on its basis, and suits only a comparison of the two places.", "clean_core": {"period_ang": 7.71, "in_7.71_ang_of_line": {"rings_of_3_4_5_or_7_atoms": {"5": 4, "7": 8}, "atoms_without_their_four_usual_neighbours": {"P bonded to 3 Ga and 1 P": 4}}, "shortest_and_longest_bonds_ang": {"Ga–P": [2.29, 2.49], "P–P": [2.25, 2.25]}, "least_and_greatest_bond_angle_deg": [93, 133]}, "at_the_core": {"ang_from_the_core's_middle": 1.1, "side": "away from the extra half-plane (stretched)", "clean_site's_Voronoi_volume_percent_over_the_crystal's": -1.4, "clean_site's_neighbours": {"Ga": 3, "P": 1}, "electron's_potential_energy_at_the_clean_site_over_the_far_atoms'_eV": -1.02, "nearest_atoms": "1 Ga + 3 P at 2.54–2.61 Å", "ang_off_its_site": 2.33, "host_atoms_that_moved_over_0.3_bonds": 1, "Lowdin_charge_e": 0.22, "moment_added_to_the_cell_muB": 0.0, "charge_correction_eV": 0.26, "shape": "The guest has left its site and is bonded to P, as when it changes places with a neighbour. The clean site is the one that it has left.", "atoms": ["In 0.00 0.00 0.00", "Ga 0.10 -1.20 2.23", "P -0.59 2.40 -0.59", "P -1.33 -1.15 -1.85", "P 2.28 -1.05 -0.73", "Ga 1.70 3.04 -0.63", "Ga 3.36 -0.21 1.18", "P -3.39 -1.15 -0.94", "Ga -0.53 -3.39 1.47", "Ga -1.78 3.01 1.36", "P 2.85 2.15 1.28", "P 2.31 -1.14 3.04", "Ga -1.32 -0.19 3.77", "P -0.74 2.16 3.34", "Ga 3.13 -0.17 -2.67", "Ga -0.74 -3.45 -2.32"]}, "in_the_perfect_crystal": {"nearest_atoms": "3 P + 1 Ga at 2.51–2.61 Å", "ang_off_its_site": 2.36, "host_atoms_that_moved_over_0.3_bonds": 1, "Lowdin_charge_e": 0.33, "moment_added_to_the_cell_muB": 1.0, "guest's_Hirshfeld_moment_muB": 0.23, "charge_correction_eV": 0.07, "shape": "The guest has left its site and is bonded to P, as when it changes places with a neighbour.", "atoms": ["In 0.00 0.00 0.00", "P 1.19 -0.83 2.04", "P 1.18 -0.82 -2.06", "P -2.38 -0.82 -0.01", "Ga -0.01 2.61 -0.02", "Ga -1.16 3.10 1.96", "Ga 2.29 3.10 -0.02", "Ga -1.15 3.13 -1.99", "Ga 1.13 -3.17 1.94", "Ga 0.00 0.01 3.89", "Ga -2.26 -3.16 -0.01", "Ga 1.13 -3.16 -1.96", "Ga 3.38 0.01 1.94", "Ga -3.39 0.01 1.94", "Ga 0.00 0.02 -3.91", "Ga 3.38 0.01 -1.97", "Ga -3.39 0.02 -1.97"]}}, "notes_on_the_results": {"doubts": ["In r²SCAN the clean cell would itself take up charge at that Fermi level, so the neutral line isn't the true reference there."]}, "run_times": ["r²SCAN relaxation of the host alone in the dipole's cell, with a search for lower electronic states, in our DFT code (576 atoms): 44 s on one H200.", "a search of a defect's sites and shapes, with the learned potential PET-MAD, 2 runs (576 atoms): 190 to 454 s each on 16 vCPUs (AMD EPYC 9755, Intel Xeon).", "r²SCAN relaxation of the defect in the dipole's cell, with a search for lower electronic states, in our DFT code, 33 runs (576 atoms): 43 to 416 s each on one H100.", "relaxations with a learned potential, and not DFT, 12 runs (576 atoms): 3 to 14 s each on one shared H100.", "r²SCAN relaxation of the host after the guest has left, in the dipole's cell, with a search for lower electronic states, in our DFT code, 4 runs (576 atoms): 48 to 53 s each on one H100.", "HSE06 single point of the defect in the dipole's cell, with a search for lower electronic states, in our DFT code, 4 runs (576 atoms): 89 to 100 s each on one H100.", "HSE06 single point of the host alone in the dipole's cell, with a search for lower electronic states, in our DFT code (576 atoms): 79 s on one H200.", "r²SCAN relaxation of carriers that the clean core traps, in the dipole's cell, with a search for lower electronic states, in our DFT code, 2 runs (576 atoms): 50 to 233 s each on one H100.", "HSE06 single point of carriers that the clean core traps, in the dipole's cell, with a search for lower electronic states, in our DFT code (576 atoms): 93 s on one H100.", "dielectric-dependent r²SCAN hybrid single point of the defect in the dipole's cell, with a search for lower electronic states, in our DFT code (576 atoms): 117 s on one H100.", "dielectric-dependent r²SCAN hybrid single point of the host alone in the dipole's cell, with a search for lower electronic states, in our DFT code (576 atoms): 105 s on one H200.", "r²SCAN relaxation of the host alone in the perfect supercell, with a search for lower electronic states, in our DFT code (576 atoms): 35 s on one H200.", "r²SCAN relaxation of the defect in the perfect supercell, with a search for lower electronic states, in our DFT code, 19 runs (576 atoms): 42 to 548 s each on one H100.", "HSE06 single point of the defect in the perfect supercell, with a search for lower electronic states, in our DFT code, 6 runs (576 atoms): 90 to 145 s each on one H100.", "HSE06 single point of the host alone in the perfect supercell, with a search for lower electronic states, in our DFT code (576 atoms): 79 s on one H200.", "dielectric-dependent r²SCAN hybrid single point of the defect in the perfect supercell, with a search for lower electronic states, in our DFT code (576 atoms): 119 s on one H100.", "dielectric-dependent r²SCAN hybrid single point of the host alone in the perfect supercell, with a search for lower electronic states, in our DFT code (576 atoms): 112 s on one H200."]}